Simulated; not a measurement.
{"conductor": "Ru (hcp)", "grain_boundary": "asymmetric 53° boundary (12 -10 -2 3)/(-4 -6 10 13)", "guest": "C", "series": ["One C atom in each repeat of the asymmetric 53° boundary (12 -10 -2 3)/(-4 -6 10 13) of Ru (hcp)"], "method_of_the_energies": "Plane-wave PAW DFT in our DFT code, at 0 K, without vibrations or spin–orbit coupling. The periodic cell has 288 atoms, and two boundaries about 15 Å apart, which an inversion makes alike. r²SCAN relaxed its atoms (to 0.015 eV/Å, on a coarser mesh, and without the program's test for saddles) and its third vector. The energies are single points on a mesh of 16 k-points in the whole zone, in a single layer along the normal, with a Gaussian smearing of 0.15 eV extrapolated to none, and with the search for lower electronic states on. Those in PBEsol and RPBE are on r²SCAN's structures, scaled evenly to each method's own bulk volume. The plane waves fade out smoothly around 540 eV in r²SCAN, 510 eV in PBEsol and 510 eV in RPBE. The segregation energy is the cost of moving the guest to the boundary from the perfect crystal, so a negative one favours the boundary. In the perfect crystal the guest has the lowest of 3 forms that r²SCAN relaxed, in holes that a learned potential proposed or in an atom's place. That cell is fixed, and has 144 sites and 66 k-points. Any of the host's atoms that are gained or lost count at the bulk's energy. The clean boundary has the same cutoffs and k-points.", "method_of_the_resistance": "Landauer transmission at zero bias between two semi-infinite perfect crystals, from plane-wave PAW DFT in our DFT code, in r²SCAN, PBEsol and LAK (the meta-GGA of Lebeda, Aschebrock and Kümmel), all on one structure. The junction's potential comes from a slab of 432 atoms, with about 15 Å or more of each crystal, k-points that span 38 Å or more, a Gaussian smearing of 0.1 eV and no search for lower electronic states. Each crystal's potential comes from a bulk run of its own. The plane waves fade out smoothly around 540 eV in r²SCAN, 510 eV in PBEsol and 570 eV in LAK. The conductance per area, G, is averaged over the electrons' energies at 300 K, with the atoms at rest, and is summed over 42 inequivalent k-points in r²SCAN, on a fixed mesh of 10×8. With G₁ and G₂ the perfect crystals' ballistic conductances, the specific resistance is 1/G − (1/G₁ + 1/G₂)/2, a formula that takes the arriving electrons' directions to be randomised. 1 fΩ m² is 10⁻¹⁵ Ω m². The junction is one boundary of the periodic cell, cut midway to the next on each side, and not relaxed again. The program's second, refined self-consistent run was left out.", "structure_found_by": "The clean boundary is the lowest that r²SCAN relaxed after a search on learned potentials. The learned potential PET-MAD relaxed one C atom in each of 181 of the boundary's holes, which gave 123 unlike sites that lie within 4 Å of its plane and beside a disturbed atom. This series takes that potential's three lowest, and others spread evenly over its ranks. This one was number 90 from the lowest, and r²SCAN relaxed it, with no annealing. The guests repeat with the cell.", "tests": "For three lone O and C atoms at such boundaries in Ru and Cu, finer meshes at the boundary changed the segregation energy by at most 0.025 eV (2.5%). A finer sum over k-points, with 15 Å of each crystal in place of 11, changed the added resistance by at most 3% of itself. Thicker grains weren't tested with a guest. Without one, grains about 1.7 times as thick changed the resistance by 7% in MoSi2, by 4% in Cu and by under 2% in seven other conductors. On 15 ordered grain boundaries in 11 conductors, 25 Å of each crystal in the slab changed the resistance by at most 0.5%. As a second code, SIESTA with TBtrans repeated 21 of our smaller general boundaries and faults in PBEsol, on the same structures and by the same formula. Of those, 9 had guests, and all were drawn at random. Our DFT code's whole resistance differed from SIESTA's by a median 0.9%, and by at most 19%.", "lab_check": "We found no usable measurement of what a known amount of an impurity adds to a boundary's resistance. On elemental metals' clean boundaries this method missed its lab check, as in earlier studies, since real polycrystals resisted up to several times as much. These energies haven't been compared with measurements.", "geometry": {"chosen": "At random, from the boundaries with unlike planes on the two sides that fit a small periodic cell, are turned by over 15° and lie over 10° from a symmetric one. It stands for a general boundary, but isn't a draw from a real film's.", "lower grain": {"plane": "(12 -10 -2 3)", "along_x": "[-1 -4 5 -6]"}, "upper grain": {"plane": "(-4 -6 10 13)", "along_x": "[-1 -4 5 -6]"}, "disorientation_deg": 53, "that_smallest_equivalent_rotation's_axis_from_the_boundary's_normal_deg": 54, "largest_strain_of_either_grain_in_the_plane_percent": 0.12, "r²SCAN_lattice_constants_A": [2.704, 2.704, 4.262]}, "guests_per_nm2": 0.77, "segregation_energy_eV": {"r²SCAN": -0.16, "PBEsol": -0.15, "RPBE": -0.14}, "resistance": {"r²SCAN": {"specific_resistance_fOhm_m2": 0.808, "conductance_per_fOhm_m2": 0.6948, "perfect_crystal's_ballistic_conductance_per_fOhm_m2": {"lower grain": 1.47, "upper grain": 1.73}, "percent_of_channels_reflected": {"lower grain": 52.6, "upper grain": 59.7}, "percent_that_must_reflect_for_want_of_a_channel_at_the_same_wavevector_of_this_cell": {"lower grain": 0.0, "upper grain": 15.0}, "change_in_the_resistance_on_every_other_k_point_percent": 0.3}, "PBEsol": {"specific_resistance_fOhm_m2": 0.809, "conductance_per_fOhm_m2": 0.6933, "perfect_crystal's_ballistic_conductance_per_fOhm_m2": {"lower grain": 1.46, "upper grain": 1.72}, "percent_of_channels_reflected": {"lower grain": 52.5, "upper grain": 59.6}, "percent_that_must_reflect_for_want_of_a_channel_at_the_same_wavevector_of_this_cell": {"lower grain": 0.0, "upper grain": 15.0}, "change_in_the_resistance_on_every_other_k_point_percent": 0.1}, "LAK": {"specific_resistance_fOhm_m2": 0.818, "conductance_per_fOhm_m2": 0.691, "perfect_crystal's_ballistic_conductance_per_fOhm_m2": {"lower grain": 1.47, "upper grain": 1.73}, "percent_of_channels_reflected": {"lower grain": 52.9, "upper grain": 60.0}, "percent_that_must_reflect_for_want_of_a_channel_at_the_same_wavevector_of_this_cell": {"lower grain": 0.0, "upper grain": 15.0}, "change_in_the_resistance_on_every_other_k_point_percent": 0.3}}, "its_range_across_methods_as_percent_of_their_mean": 1.1, "resistivity_that_one_such_boundary_across_a_line_every_10_nm_would_add_uOhm_cm": {"r²SCAN": 8.08, "PBEsol": 8.09, "LAK": 8.18}, "the_clean_boundary": {"r²SCAN_energy_J_m2": 2.04, "specific_resistance_fOhm_m2": {"r²SCAN": 0.787, "PBEsol": 0.787, "LAK": 0.795}}, "added_resistance": {"fOhm_m2": {"r²SCAN": 0.022, "PBEsol": 0.021, "LAK": 0.022}, "as_percent_of_the_clean": {"r²SCAN": 2.7, "PBEsol": 2.7, "LAK": 2.8}, "agreement": "Every method has the resistance rise.", "fOhm_m2_on_every_other_k_point": {"r²SCAN": 0.019, "PBEsol": 0.019, "LAK": 0.019}}, "the_boundary": {"about": "In r²SCAN, against the perfect crystal with as many atoms. An atom is disturbed if its dozen or so nearest neighbours lie, as a root mean square, over 0.26 Å from their places on either side. Those counts, the distances and the holes are of the host's atoms alone. A guest's neighbours reach to 1.25 times its shortest bond to another element, allowing for the atoms' sizes.", "guests": [{"height_over_the_boundary's_plane_A": 3.7, "neighbours_A": [["Ru", 1.97], ["Ru", 1.99], ["Ru", 2.0], ["Ru", 2.01], ["Ru", 2.03], ["Ru", 2.05]], "Voronoi_volume_A3": 8.2, "Bader_charge_e": -0.9}], "the_guest_in_the_bulk": {"sort": "an added atom", "neighbours_A": [["Ru", 2.0], ["Ru", 2.0], ["Ru", 2.0], ["Ru", 2.0], ["Ru", 2.0], ["Ru", 2.0]], "Voronoi_volume_A3": 8.0, "Bader_charge_e": -0.9}, "farthest_that_a_host_atom_moved_A": 0.19, "with_the_guests": {"repeat's_area_A2": 129.8, "excess_volume_A3_per_A2": 0.29, "disturbed_atoms_per_nm2": 33.9, "thickness_of_their_layer_A": 5.7, "change_in_pairs_within_3.24_A_per_nm2": {"Ru–Ru": -14.6}, "shortest_distances_A": {"Ru–Ru": {"here": 2.32, "in_the_bulk": 2.64}}, "roomiest_hole's_distance_to_its_atoms_A": {"here": 2.17, "in_the_bulk": 1.89}}, "clean": {"repeat's_area_A2": 129.8, "excess_volume_A3_per_A2": 0.25, "disturbed_atoms_per_nm2": 33.9, "thickness_of_their_layer_A": 5.7, "change_in_pairs_within_3.24_A_per_nm2": {"Ru–Ru": -14.6}, "shortest_distances_A": {"Ru–Ru": {"here": 2.32, "in_the_bulk": 2.64}}, "roomiest_hole's_distance_to_its_atoms_A": {"here": 2.17, "in_the_bulk": 1.89}}}, "structure": {"repeat_in_the_plane_A": [[11.129, 0.0, 0.0], [1.6223, 11.665, 0.0]], "lower_crystal": {"fills_the_heights_below_A": 0.0, "vectors_A": [[11.129, 0.0, 0.0], [1.6223, 11.665, 0.0], [-1.6306, -4.7782, 0.208]], "atoms_A": [["Ru", 2.94, 4.907, -0.087], ["Ru", 1.634, 3.527, 1.751]]}, "atoms_between_A": [["Ru", 9.813, 6.755, 0.094], ["Ru", 1.307, 0.129, 0.12], ["Ru", 8.185, 1.977, 0.272], ["Ru", 1.295, 7.016, 0.343], ["Ru", 8.175, 8.873, 0.524], ["Ru", 10.804, 2.24, 0.527], ["Ru", 6.547, 4.089, 0.677], ["Ru", 10.783, 9.121, 0.754], ["Ru", 9.162, 4.345, 0.919], ["Ru", 6.523, 10.978, 0.922], ["Ru", 4.902, 6.186, 1.13], ["Ru", 9.146, 11.232, 1.185], ["Ru", 3.267, 1.407, 1.308], ["Ru", 7.527, 6.457, 1.371], ["Ru", 5.877, 1.678, 1.562], ["Ru", 3.245, 8.321, 1.574], ["Ru", 1.655, 3.53, 1.736], ["Ru", 5.87, 8.578, 1.78], ["Ru", 1.611, 10.412, 1.965], ["Ru", 4.285, 3.758, 1.973], ["Ru", 11.127, 5.641, 2.175], ["Ru", 4.232, 10.676, 2.242], ["Ru", 9.5, 0.844, 2.348], ["Ru", 2.615, 5.906, 2.44], ["Ru", 0.99, 1.121, 2.604], ["Ru", 9.5, 7.749, 2.63], ["Ru", 7.841, 2.965, 2.776], ["Ru", 12.096, 8.013, 2.861], ["Ru", 10.486, 3.245, 3.013], ["Ru", 7.842, 9.858, 3.038], ["Ru", 6.26, 5.042, 3.203], ["Ru", 10.461, 10.11, 3.281], ["Ru", 8.873, 5.293, 3.427], ["Ru", 4.57, 0.302, 3.45], ["Ru", 4.578, 7.189, 3.618], ["Ru", 7.152, 0.561, 3.623], ["Ru", 2.955, 2.362, 3.804], ["Ru", 7.172, 7.49, 3.81], ["Ru", 5.577, 2.624, 4.076], ["Ru", 2.891, 9.279, 4.107], ["Ru", 1.338, 4.5, 4.276], ["Ru", 5.533, 9.534, 4.31], ["Ru", 3.995, 4.773, 4.386], ["Ru", 12.391, 11.39, 4.393], ["Ru", 9.131, 1.862, 4.684], ["Ru", 10.871, 6.621, 4.706], ["Ru", 3.86, 11.648, 4.743], ["Ru", 2.293, 6.868, 4.935], ["Ru", 0.639, 2.109, 5.036], ["Ru", 9.141, 8.78, 5.106], ["Ru", 7.553, 3.868, 5.363], ["Ru", 7.446, 10.861, 5.521], ["Ru", 11.729, 9.007, 5.524], ["Ru", 10.183, 4.204, 5.575], ["Ru", 5.95, 6.058, 5.634], ["Ru", 8.506, 6.366, 5.645], ["Ru", 10.005, 11.167, 5.675], ["Ru", 4.256, 1.249, 5.935], ["Ru", 4.252, 8.097, 6.041], ["Ru", 2.831, 3.361, 6.165], ["Ru", 6.932, 8.509, 6.521], ["Ru", 5.373, 3.544, 6.669], ["Ru", 0.439, 0.329, 6.732], ["Ru", 4.977, 10.395, 6.769], ["Ru", 3.784, 5.597, 6.777], ["Ru", 6.808, 1.334, 6.85], ["Ru", 1.22, 5.287, 6.86], ["Ru", 9.357, 1.812, 7.039], ["Ru", 2.424, 9.565, 7.256], ["Ru", 10.119, 6.304, 7.44], ["Ru", 7.51, 5.921, 7.766], ["Ru", 11.216, 10.757, 7.768], ["Ru", 1.569, 2.327, 7.818], ["Ru", 8.571, 10.451, 7.856], ["Ru", 5.293, 7.187, 8.107], ["Ru", 10.492, 3.796, 8.172], ["Ru", 2.59, 7.111, 8.265], ["Ru", 7.826, 3.477, 8.298], ["Ru", 4.734, 0.145, 8.298], ["Ru", 11.442, 8.308, 8.446], ["Ru", 3.653, 11.588, 8.641], ["Ru", 8.801, 8.028, 8.79], ["Ru", 2.835, 4.524, 8.843], ["Ru", 5.514, 4.735, 8.855], ["Ru", 10.803, 1.106, 9.074], ["Ru", 6.57, 9.314, 9.11], ["Ru", 8.209, 0.862, 9.164], ["Ru", 3.96, 9.045, 9.419], ["Ru", 11.795, 5.777, 9.439], ["Ru", 5.961, 2.158, 9.498], ["Ru", 9.216, 5.453, 9.711], ["Ru", 3.335, 1.804, 9.767], ["Ru", 1.701, 10.277, 9.83], ["Ru", 10.208, 9.996, 10.025], ["Ru", 6.907, 6.729, 10.106], ["Ru", 0.916, 3.145, 10.194], ["Ru", 4.261, 6.519, 10.321], ["Ru", 7.896, 11.254, 10.391], ["Ru", 9.466, 2.905, 10.472], ["C", 2.85, 3.533, 10.574], ["Ru", 5.293, 11.023, 10.669], ["Ru", 1.969, 7.751, 10.684], ["Ru", 7.242, 4.169, 10.853], ["Ru", 10.473, 7.488, 10.882], ["Ru", 1.335, 0.592, 11.11], ["Ru", 4.716, 3.915, 11.166], ["Ru", 8.202, 8.742, 11.245], ["Ru", 9.859, 0.336, 11.332], ["Ru", 2.309, 5.244, 11.523], ["Ru", 5.586, 8.481, 11.533], ["Ru", 7.56, 1.605, 11.63], ["Ru", 10.81, 4.924, 11.762], ["Ru", 3.329, 9.736, 11.894], ["Ru", 4.974, 1.338, 11.927], ["Ru", 8.543, 6.185, 12.138], ["Ru", 11.808, 9.48, 12.15], ["Ru", 5.926, 5.909, 12.376], ["Ru", 2.66, 2.585, 12.386], ["Ru", 9.512, 10.732, 12.524], ["Ru", 11.148, 2.358, 12.565], ["Ru", 6.916, 10.477, 12.751], ["Ru", 3.618, 7.184, 12.754], ["Ru", 8.874, 3.614, 12.939], ["Ru", 0.989, 6.94, 13.006], ["Ru", 3.002, 0.083, 13.147], ["Ru", 6.253, 3.374, 13.189], ["Ru", 9.843, 8.193, 13.36], ["Ru", 1.988, 11.472, 13.406], ["Ru", 7.228, 7.937, 13.607], ["Ru", 3.964, 4.643, 13.621], ["Ru", 9.194, 1.077, 13.783], ["Ru", 1.344, 4.374, 13.833], ["Ru", 4.947, 9.19, 13.992], ["Ru", 6.598, 0.823, 14.004], ["Ru", 10.19, 5.636, 14.21], ["Ru", 2.322, 8.932, 14.234], ["Ru", 4.302, 2.079, 14.381], ["Ru", 7.578, 5.376, 14.451], ["Ru", 11.162, 10.192, 14.611], ["Ru", 1.661, 1.818, 14.67], ["Ru", 5.27, 6.642, 14.836], ["Ru", 8.547, 9.932, 14.852], ["Ru", 10.515, 3.086, 15.027], ["Ru", 2.648, 6.386, 15.078]], "upper_crystal": {"fills_the_heights_above_A": 15.152, "vectors_A": [[11.129, 0.0, 0.0], [1.6223, 11.665, 0.0], [-5.8868, -3.5539, 0.2078]], "atoms_A": [["Ru", 3.966, 4.631, 13.576], ["Ru", 2.659, 6.38, 15.065]]}}, "run_times": ["relaxations of the guest in the boundary's holes, on the learned potential PET-MAD (288 atoms): 882 s on 32 vCPUs (AMD EPYC).", "r²SCAN relaxation of the boundary with its guest, in our DFT code (288 atoms): 21 s on one H200.", "r²SCAN single points of the grains' perfect crystals, in our DFT code, 2 runs (2 atoms): 6 to 27 s each on one H200.", "r²SCAN relaxation of the clean boundary, in our DFT code (286 atoms): 12 s on one H200.", "relaxations of the guest in the perfect crystal's holes, on the learned potential PET-MAD (145 atoms): 63 s on 16 vCPUs (Intel Xeon).", "r²SCAN relaxation of the guest in the perfect crystal, in our DFT code, 3 runs (144 to 145 atoms): 190 to 307 s each on 16 vCPUs (AMD EPYC).", "r²SCAN single point of the perfect supercell, in our DFT code (144 atoms): 56 s on 16 vCPUs (AMD EPYC).", "r²SCAN single point of the guest in the perfect crystal, in our DFT code (145 atoms): 96 s on one H200.", "r²SCAN single point of the perfect supercell, in our DFT code (144 atoms): 72 s on one H200.", "PBEsol relaxation of the bulk, in our DFT code (2 atoms): 8 s on 16 vCPUs (AMD EPYC).", "PBEsol single point of the guest in the perfect crystal, in our DFT code (145 atoms): 54 s on one H200.", "PBEsol single point of the perfect supercell, in our DFT code (144 atoms): 40 s on one H200.", "RPBE relaxation of the bulk, in our DFT code (2 atoms): 9 s on 16 vCPUs (AMD EPYC).", "RPBE single point of the guest in the perfect crystal, in our DFT code (145 atoms): 67 s on one H200.", "RPBE single point of the perfect supercell, in our DFT code (144 atoms): 44 s on one H200.", "r²SCAN single point of the bicrystal with its guests, in our DFT code (288 atoms): 109 s on one H200.", "PBEsol single point of the bicrystal with its guests, in our DFT code (288 atoms): 57 s on one H200.", "PBEsol single points of the grains' perfect crystals, in our DFT code (2 atoms): 13 s on one H200.", "RPBE single point of the bicrystal with its guests, in our DFT code (288 atoms): 59 s on one H200.", "RPBE single points of the grains' perfect crystals, in our DFT code (2 atoms): 12 s on one H200.", "r²SCAN single point of the bicrystal, in our DFT code (286 atoms): 119 s on one H200.", "PBEsol single point of the bicrystal, in our DFT code (286 atoms): 53 s on one H200.", "RPBE single point of the bicrystal, in our DFT code (286 atoms): 68 s on one H200.", "r²SCAN transmission in our DFT code, 2 runs (431 to 432 atoms): 468 to 488 s each on one H200.", "PBEsol transmission in our DFT code, 2 runs (431 to 432 atoms): 419 to 432 s each on one H200.", "LAK transmission in our DFT code, 2 runs (431 to 432 atoms): 505 to 513 s each on one H200.", "r²SCAN relaxation of the boundary with its guests taken out again, in our DFT code (286 atoms): 23 s on one H200."]}